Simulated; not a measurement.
{"formula": "Hf4Mn3Ru", "space_group": "P4/mmm", "property": "optical response and colour of a metal", "method": {"name": "r²SCAN", "program": "dft", "known_error": "In our tests on 21 metals, its reflectance near 633 nm missed the measured one by 4 percentage points in the median, but by 19 to 28 in copper, TiN and AuAl₂, and in an earlier test by 38 in VN."}, "notes": ["The spectrum is that of independent particles, without local fields or spin–orbit coupling. The free electrons' damping isn't calculated, but taken as 0.1 eV. The transitions between bands are smeared by 0.1 eV, and their lifetimes, which would smooth peaks and dips, are left out.", "A reflectance is a flat surface's at normal incidence, and the colour is that of its mirror reflection in daylight. They and ε are means over polarisations. The film is free-standing and has that mean ε, and the sunlight is AM1.5G. The sphere is far smaller than the wavelength, and a value for a range is a mean over photon energy. The dip is the lowest clear local minimum from 390 to 750 nm, and its place is only rough.", "These are the figures of the magnetic order that is given, and can change much with that order. The plasma energy and colour can be far off if the moments are false.", "The lowest plasmon is taken as the first energy at which ε₁ rises through zero with an ε₂ under 2, or under 5 if that zero is sharp. The strongest peak of energy loss can lie far higher. Over 8 eV ε₁ often grazes zero, so the plasmon can be many eV wide, and another zero could have counted. Its energy hasn't been tested against measurement.", "The remaining notes are on the crystal's structure and ground state.", "r²SCAN can give a metal moments that are too large, or that the real one lacks, and can choose the wrong order.", "r²SCAN's large moments on Mn made several metals' volumes over 5% too large in our tests."], "caution": "The crystal's structure or ground state is in some doubt; see the notes after the results.", "values": {"unscreened_plasma_energy_of_free_electrons_eV": 3.46, "least_unscreened_plasma_energy_over_polarisations_eV": 2.72, "polarisation_of_plasmon_and_onset": "across c", "lowest_plasmon_eV": 15.51, "interband_onset_eV": null, "reflectance_percent": {"450 nm": 51, "550 nm": 48, "633 nm": 49, "650 nm": 50}, "permittivity_at_633_nm": {"ε1": 5.4, "ε2": 19}, "dip_in_reflectance": {"wavelength_nm": 580, "reflectance_percent": 47}, "interband_ε2": {"0.5 eV": 41, "0.75 eV": 42, "1 eV": 32, "1.25 eV": 26, "1.5 eV": 25, "2 eV": 18, "3 eV": 21, "5 eV": 12}, "colour_CIELAB": {"L*": 75, "a*": 1, "b*": -3, "C*": 3}, "sunlight_absorbed_by_an_opaque_piece_percent": 46, "daylight_through_a_10_nm_film_percent": 23, "width_of_hyperbolic_range_eV": 0.0, "absorption_of_a_small_sphere_in_water_um2_per_um3": {"400 to 700 nm": 10, "700 to 1350 nm": 4.9}, "mean_interband_ε2_from_800_to_2500_nm": 33}, "structure": {"cell": {"a": 3.197, "c": 12.868}, "sites": [["Hf", "2g", 0, 0, 0.1363], ["Hf", "2g", 0, 0, 0.3731], ["Mn", "1c", 0.5, 0.5, 0], ["Mn", "2h", 0.5, 0.5, 0.2487], ["Ru", "1d", 0.5, 0.5, 0.5]], "relaxed_in": "r²SCAN", "starting_structure": "a calculated one from the Alexandria database"}, "ground_state": {"method": "r²SCAN", "program": "dft", "energy_above_hull_meV_per_atom": 101, "magnetic_order": "ferromagnetic", "kind_of_order_is_decided_in_this_method": false}, "notes_on_the_results": {"notes": ["The free electrons' plasma energy is 3.46 eV (3.8 across c and 2.7 along c). The plasmon is given for light polarised across c, where the crystal conducts best. That polarisation's ε₁ first rises through zero at 0.81 eV, but with an ε₂ of 36 that is too damped to count as a plasmon. The lowest zero that is sharp, or has little loss, is the plasmon at 15.51 eV.", "For light polarised across c, the ε₂ of the transitions between bands is already over 1 at 0.3 eV, the lowest energy that is looked at, so no onset is given. A clear window, in which it stays under 1 just above the plasmon, is looked for only where the plasmon lies under 5 eV.", "The absorption of a small sphere of it in water has no strong, clear peak between 0.5 and 5 eV, but rises to 45 μm² per μm³ by 5 eV. The sphere's plasmon needs ε₁ near −3.5 and a small ε₂.", "From 0.41 eV to 0.81 eV, ε₁ is negative for one polarisation and positive for another, and that is the widest of several such stretches. But to count as hyperbolic it has to be larger in size than ε₂ in both, and no such range is 0.05 eV wide. Within that stretch it comes nearest at 0.52 eV, where ε is −18 + 45i across c and 20 + 60i along c.", "The remaining notes are on the crystal's structure and ground state.", "The magnetic order is undecided, since the lowest states are too close to rank with confidence."]}, "run_times": {"this_property": ["r²SCAN single point with independent-particle optics (8 atoms, 784 k-points, 165 bands, k·p interpolation between the k-points, spin-polarised): 5.5 min on 4 vCPUs (AMD EPYC)."]}}